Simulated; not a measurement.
{"formula": "BaGeTeO6", "space_group": "P-6c2", "property": "point defect", "of": {"defect": "Sb on Te's site"}, "method": {"name": "r²SCAN supercell at one k-point, searched from several starting structures in PBEsol, relaxed in VASP, given its energies by single points in our DFT code, corrected for its size, and set against HSE06's band edges", "program": "VASP 6.6.1 for the supercells' structures, with our DFT code for their energies, our DFT code for the band edges and the permittivity, and pydefect 0.10.1 for the correction", "known_error": "Twenty-four acceptors' levels were 0.26 eV from measured ones on average, and mostly too deep, and localised holes were up to 0.8 eV too deep; formation energies were 0.5 eV off for Schottky and Frenkel pairs, nearly all in halides, and a like calculation of neutral oxygen vacancies was 0.8 eV off. All those tests but the oxygen vacancies' had VASP's energies for the supercells, and not our DFT code's. The cells weren't relaxed again in our DFT code, which would usually change the energies only slightly. A capture's relaxation and emission peak are more sensitive to that."}, "notes": ["Charges from +1 to −1 were calculated, in a supercell of 72 atoms whose images lie 10.2 Å apart. There, at one mean-value k-point, away from Γ, VASP relaxed eleven defect structures with PBEsol, and then, with r²SCAN, the best at each charge that the defect held. A relaxation stops, often at its first step in the second functional, once it is predicted to gain under 4 meV more in the first or 8 meV in the second, and that gain is counted. One that runs out of steps may have up to 50 meV left. The size correction (after Kumagai and Oba) uses a static permittivity of 7.7 to 9.7 by axis.", "The remaining notes are on the crystal's structure and ground state.", "The gap in r²SCAN is typically 20 to 30% too narrow, by our tests."], "caution": "Some of these results are doubtful; see the notes after them.", "values": {"host_band_gap_eV": 4.95, "stable_charges": [0, -1], "further_charges_may_be_stable": true, "transition_levels": [{"charges": "0/-1", "above_valence_band_eV": 1.76, "below_conduction_band_eV": 3.19, "kind": "hole localised at the defect"}], "formation_energy_with_fermi_level_at_valence_band_top_eV": {"+1": null, "0": 1.63, "-1": 3.38}, "formation_energy_with_fermi_level_in_mid_gap_eV": 0.91, "growth_for_these_energies": {"favours_the_defect": "most", "chemical_potentials_from_elements_at_0_K_eV": {"Sb": -3.14, "Te": -1.86}, "in_equilibrium_with": ["O₂ gas at 1000 K and 1 bar", "solid BaGe₄O₉ from the Materials Project", "solid BaGeO₃ from OQMD", "solid BaSb₂O₆ from the Materials Project"]}, "unpaired_electrons": {"0": 1, "-1": 0}, "capture_of_a_carrier": {"charge_before": 0, "captures": "electron", "zero_phonon_line_eV": 3.19, "relaxation_energy_eV": 1.56, "mean_phonon_energy_meV": 62, "huang_rhys_factor": 24.9, "classical_barrier_to_nonradiative_capture_eV": 0.43, "emission_peak_if_radiative_eV": 1.63, "emission_width_at_300_K_eV": 0.8}}, "structure": {"cell": {"a": 5.109, "c": 11.669}, "sites": [["Ba", "2b", 0, 0, 0.25], ["Ge", "2c", "1/3", "2/3", 0], ["Te", "2e", "2/3", "1/3", 0], ["O", "12l", 0.0039, 0.3885, 0.093]], "relaxed_in": "r²SCAN", "starting_structure": "a calculated one from the Open Quantum Materials Database"}, "ground_state": {"method": "r²SCAN", "program": "our DFT code", "energy_above_hull_meV_per_atom": 0, "magnetic_order": "none"}, "notes_on_the_results": {"notes": ["Aligned by the mean electrostatic potential, HSE06's valence-band top lies 0.79 eV below r²SCAN's, and its conduction-band bottom 0.33 eV above r²SCAN's, whose gap is 3.82 eV with the supercell's settings. These values leave out spin–orbit coupling, which hardly changes the ground state's gap. Unless it is said below, a deep level stays put while those edges move, so its depth changes by that edge's shift.", "The formation energies and levels are from single points in our DFT code with r²SCAN, at the same k-point, on the structures that VASP relaxed: the perfect cell's and the defect's at charges of +1, 0 and −1, and also as the trapped hole distorts it. The elements' energies are our DFT code's too, as the chemical potentials are. The structures, the spins, the orbitals that decide which states count and the relaxation that follows a capture are VASP's. So are r²SCAN's own gap and band edges above, and the energy by which the perfect crystal traps a carrier, which therefore compares only roughly with the energies here.", "At the level (0/−1) the hole is localised on a pair of O that were 2.51 Å apart. Its energy is taken from the orbital that it empties, in the distorted cell with that orbital filled, since r²SCAN would spread it out, and moves with the valence-band top from r²SCAN to HSE06. It isn't known whether the defect can turn positive, since no starting structure put a second hole into the first one's distortion.", "At a charge of −1, it has 6 O at 1.98 Å, where Te had 6 O at 1.93 Å. At a charge of 0 the defect has the localised hole. It is shared by two O, which close from 2.51 to 2.22 Å and hold 45% of its orbital each.", "At a charge of +1 it or the atoms near it can rearrange, but the best such structure that was found didn't come out stable: it has 6 O at 1.91 to 2.07 Å, where Te had 6 O at 1.93 Å, and lies 0.4 Å off the site, and two O have formed a bond of 1.58 Å.", "At a charge of 0 the defect can capture an electron from the conduction-band bottom, which frees 3.19 eV. The atoms then move, by 2.7 amu^½ Å in mass-weighted distance, and give 1.56 eV to phonons, so the emission peaks at 1.63 eV. Of that relaxation, 0.37 eV is the correction for the cell's size, mostly for the ions' polarisation beyond it. The motion and its forces are only those within the cell. By the forces that set off that motion, the phonons' mean energy is 62 meV, and so the Huang–Rhys factor is 25. That makes the band 0.73 eV wide at half its height in the cold, and 0.80 eV at 300 K. The two states' parabolas cross 0.43 eV up, which is the classical barrier to capture without light. Any error in HSE06's gap passes into these energies. Stiff modes rule the phonons' mean energy, so the Huang–Rhys factor is a lower bound. The electron is taken from its band's edge, though by this method it first traps itself in this crystal, by 0.46 eV, which would lower the zero-phonon line by as much. In our tests in GaN, this method's emission peaks were 0.15 to 0.9 eV too low.", "By this method a hole also traps itself in the perfect crystal, by 0.85 eV, so no more than the rest of its depth binds it to the defect.", "O₂ is taken as no richer than at 1000 K and 1 bar, and all else is at 0 K. With the Fermi level less than 1.56 eV below the conduction-band bottom its energy is below zero, so it would form until it had pushed the Fermi level back.", "Only the nearest neighbours are listed, so longer bonds may be left out. HSE06 often makes so wide a gap too narrow, by a few tenths of an eV or, in the widest, by over 2 eV, so levels may lie further from one edge or both than is given, and one just inside the true gap may be missed. The edges' error also passes into the formation energies of charged states, and of those with a shallow or localised carrier.", "With two or more holes, this defect may have a lower structure than the search found, since two O atoms can then bond, and not every pair was tried. So the values that this is likeliest to change aren't given, and the others are for the structures that were found."]}, "run_times": {"this_property": ["Our DFT code, r²SCAN single point, 6 runs: from 15 s (18 atoms, 50 k-points) to 53 s (72 atoms, 1 k-point) on 4 vCPUs, summing to 2.8 min.", "Our DFT code, HSE06 single point with band energies (18 atoms, 32 k-points, bands at 1 k-point): 45 s on 16 vCPUs (AMD EPYC).", "Our DFT code, r²SCAN single point with band energies, 2 runs (18 atoms, 108 k-points): 17 s (bands at 14 k-points) and 20 s (bands at 4 k-points) on 4 vCPUs.", "Our DFT code, r²SCAN DFPT Γ-point phonons, permittivity and Born charges with their ground state (18 atoms, 50 k-points, further k-points of its own for the field's response): 74 s on 16 vCPUs (Intel Xeon).", "pydefect, finite-size charge corrections, 19 runs: 2 to 4 s each on 4 vCPUs (AMD EPYC), summing to 47 s.", "Its runs, timed or not, include those on the perfect crystal, and any on an element, but not those behind its hull of competing phases."]}}